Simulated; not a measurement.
{"formula": "SrNiUS4", "space_group": "P2_1/m", "property": "orbital make-up of the electronic states", "method": {"name": "r²SCAN, with Löwdin's projections of the states", "program": "our DFT code", "known_error": "In our tests on 61 crystals, our DFT code and VASP agreed within 0.05 eV on a centre and 1 point on a share nine times in ten, but another choice of orbitals often changes a share by 10 to 60% of itself, and typically moves a centre by 0.1 eV, or by 0.3 for an early metal's d and 0.7 for a metal's p."}, "notes": ["Our DFT code projects the states on free atoms' orbitals, made orthogonal by Löwdin's method, and our own script averages over energy, so counts and shares are approximate.", "A shell's centre is the mean energy of the middle 80% of its filled states, over all its element's atoms, and its marks are the means around their 10% and 90% points. Its count includes its share of the bonds, so a formally empty shell has one too.", "Energies are from the Fermi level, and states are counted down to −12 eV, or −17 for U 6d and S 3p. A shell may have gaps between its marks, so its centre is a mean and needn't be a level. Weight in a distant band can pull a mark far out, and the centre too.", "In reality the 5f states of U are much changed by spin–orbit coupling and by correlation, which are left out, so their figures are only a rough guide.", "Densities of states are of both spins, and are converged to about 5%, except beside narrow peaks and in dips. Those at the Fermi level are averaged over about 0.1 eV, so beside a steep edge they take in its tail.", "The rest of the states lies in shells that aren't named, such as most elements' outer s, or in no orbital, as between the atoms. Most metals' empty p shells aren't projected on, so their neighbours' counts and shares take in part of that weight.", "The empty d shell of Sr is projected on for the shares, and not for the counts.", "The d shells of Sr and U are wide enough to take in part of the neighbours' states, so their weight in the filled states and at the Fermi level can be too high.", "The remaining notes are on the crystal's structure and ground state.", "A partly filled 5f shell has several states in r²SCAN, and a calculation can end in one that is up to 0.1 eV per atom above the lowest, with another gap and another ranking of the magnetic orders.", "The ground state's moments on uranium are the spins alone, without the orbital moments that spin–orbit coupling brings. The real moments on uranium, and their order, may be quite different, or they may vanish.", "r²SCAN puts the filled 5f levels of uranium too high and the empty ones too low, which can close a gap, and then makes its magnetic order unreliable.", "Without a U, r²SCAN can turn an insulating sulfide or selenide with moments into a metal, as r²SCAN did GaV₄S₈ in our tests, though most such metals had no gap in HSE06 either.", "r²SCAN can give a metal moments that are too large, or that the real one lacks, and can choose the wrong order."], "caution": "The crystal's structure or ground state is in some doubt; see the notes after the results.", "values": {"filled_shells": {"Ni 3d": {"electrons_per_atom": 8.7, "centre_eV": -2.02, "lower_mark_eV": -4.2, "upper_mark_eV": -0.5}, "U 6d": {"electrons_per_atom": 2.5, "centre_eV": null, "lower_mark_eV": null, "upper_mark_eV": -1.3}, "U 5f": {"electrons_per_atom": 2.9, "centre_eV": -0.86, "lower_mark_eV": -3.1, "upper_mark_eV": -0.2}, "S 3p": {"electrons_per_atom": 4.7, "centre_eV": -3.42, "lower_mark_eV": -5.2, "upper_mark_eV": -1.2}}, "states_at_the_fermi_level_per_eV_per_atom": 0.56, "mean_states_per_eV_per_atom_in_ranges_from_the_fermi_level": {"−1.5 to 0 eV": 0.92, "−0.3 to 0 eV": 0.65, "0 to 0.3 eV": 0.28, "0 to 1.5 eV": 0.58}, "shares_at_the_fermi_level_percent": {"U 5f": 37, "Ni 3d": 33, "S 3p": 23, "U 6d": 3, "Sr 4d": 2, "the rest": 3}, "states_at_the_fermi_level_per_eV_per_atom_of_its_element": {"Sr 4d": 0.062, "Ni 3d": 1.28, "U 6d": 0.1, "U 5f": 1.43, "S 3p": 0.22}}, "structure": {"cell": {"a": 6.485, "b": 5.818, "c": 8.21, "beta": 107.26}, "sites": [["Sr", "2e", 0.2366, 0.25, 0.438], ["Ni", "2e", 0.7342, 0.25, 0.8254], ["U", "2e", 0.2445, 0.25, 0.9396], ["S", "2e", 0.9282, 0.25, 0.0909], ["S", "2e", 0.9308, 0.25, 0.6423], ["S", "4f", 0.4855, 0.5103, 0.7701]], "relaxed_in": "r²SCAN", "starting_structure": "a calculated one from the Alexandria database"}, "ground_state": {"method": "r²SCAN", "program": "our DFT code", "energy_above_hull_meV_per_atom": 87, "magnetic_order": "ferrimagnetic", "kind_of_order_is_decided_in_this_method": false}, "notes_on_the_results": {"notes": ["Part of U 6d lies far down, among the s bands, which pull its lower mark down to −13.1 eV, and can pull its centre too, which comes out at −5.12 eV, so neither is given as a value.", "Within 1.5 eV of the Fermi level the density of states, per eV and atom and averaged over about 0.1 eV, is highest (1.68) at the upper end of that range. Within 1.5 eV of the Fermi level it is lowest (0.14) at +0.25 eV.", "The remaining notes are on the crystal's structure and ground state.", "The magnetic order is undecided, since the lowest states are too close to rank with confidence."]}, "run_times": {"this_property": ["Our DFT code, r²SCAN single point with density of states, 4 runs (14 atoms, 1,188-point k-mesh for the density of states, spin-polarised): from 2.8 min (180 k-points) to 4.3 min (567 k-points) on 16 vCPUs (Intel Xeon), summing to 15 min.", "Of these, the runs added for the analysis of the shells (methods run: r²SCAN) used 1.8 vCPU-hours.", "Of these, the runs added for the analysis of the Fermi level (methods run: r²SCAN) used 2.3 vCPU-hours.", "A calculation may also rest on runs that weren't added for it."]}}